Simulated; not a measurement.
{"formula": "MgFeGe4", "space_group": "I4/mcm", "property": "plasma frequency and Fermi velocity", "method": {"name": "r²SCAN", "program": "The DFT code and BoltzTraP2 26.3.1", "known_error": "In our tests on 28 metals, its plasma frequencies missed the measured ones by 13% in the median and were mostly too high, most of all in the magnets Fe and FeSn, at 1.7 and 2.6 times the measured."}, "notes": ["BoltzTraP2 interpolated the bands from 888 irreducible k-points. The sums over the Fermi surface are at 300 K, without spin–orbit coupling. The plasma frequency is Drude's, unscreened. All electrons are taken to have one mean free path λ, which isn't calculated. Correlations that make electrons heavier are left out.", "These are the figures of the magnetic order that is given, and can change much with that order.", "The remaining notes are on the crystal's structure and ground state.", "r²SCAN puts the magnetic metals Cr, Fe and Co too low in energy beside many of their compounds, so one that has been made can seem unstable, most of all where that element is among its competing phases.", "r²SCAN can give a metal moments that are too large, or that the real one lacks, and can choose the wrong order."], "values": {"plasma_frequency_eV": 2.27, "rms_fermi_velocity_1e5_m_per_s": 4.27, "resistivity_times_mean_free_path_1e-16_ohm_m2": 48.2, "lowest_plasma_frequency_eV": 1.4, "highest_plasma_frequency_eV": 3.4, "resistivity_times_mean_free_path_along_best_axis_1e-16_ohm_m2": 25.0, "resistivity_times_mean_free_path_along_worst_axis_1e-16_ohm_m2": 89.7}, "structure": {"cell": {"a": 6.053, "c": 10.766}, "sites": [["Mg", "4c", 0, 0, 0], ["Fe", "4a", 0, 0, 0.25], ["Ge", "16l", 0.1511, 0.6511, 0.1496]], "relaxed_in": "r²SCAN", "starting_structure": "a guess, made by putting other elements into a structure that a learned potential had relaxed, and scaling its cell"}, "ground_state": {"method": "r²SCAN", "program": "dft", "energy_above_hull_meV_per_atom": 192, "magnetic_order": "antiferromagnetic"}, "notes_on_the_results": {"notes": ["The plasma frequency is 1.40 eV in the ab plane and 3.40 along c, with a root mean square of 2.27. On their own k-mesh, these sums have 0.18 states per eV and atom at the Fermi level.", "The resistivity times λ is 89.7 × 10⁻¹⁶ Ω m² in the ab plane and 25.0 along c, with a harmonic mean of 48.2."]}, "run_times": {"this_property": ["r²SCAN single point with band energies, 10 runs (24 atoms, 216 k-points, spin-polarised): from 59 s (bands at 30 k-points) to 3.3 min (bands at 320 k-points) on 16 vCPUs (Intel Xeon), summing to 25 min.", "BoltzTraP2, band interpolation and Boltzmann transport, 5 runs (24 atoms): from 3 s (14 bands, 30 irreducible k-points) to 10 s (16 bands, 888 irreducible k-points) on 4 vCPUs (Intel Xeon), summing to 25 s.", "Together these used 6.6 vCPU-hours."]}}